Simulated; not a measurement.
{"formula": "Pr2Ni12P7", "space_group": "P-6", "property": "orbital make-up of the electronic states", "method": {"name": "r²SCAN, with Löwdin's projections of the states", "program": "our DFT code", "known_error": "In our tests on 61 crystals, our DFT code and VASP agreed within 0.05 eV on a centre and 1 point on a share nine times in ten, but another choice of orbitals often changes a share by 10 to 60% of itself, and typically moves a centre by 0.1 eV, or by 0.3 for an early metal's d and 0.7 for a metal's p."}, "notes": ["Our DFT code projects the states on free atoms' orbitals, made orthogonal by Löwdin's method, and our own script averages over energy, so counts and shares are approximate.", "A shell's centre is the mean energy of the middle 80% of its filled states, over all its element's atoms, and its marks are the means around their 10% and 90% points. Its count includes its share of the bonds, so a formally empty shell has one too.", "Energies are from the Fermi level, and states are counted down to −12 eV, or −17 for Pr 5d and P 3p. A shell may have gaps between its marks, so its centre is a mean and needn't be a level. Weight in a distant band can pull a mark far out, and the centre too.", "Densities of states are of both spins, and are converged to about 5%, except beside narrow peaks and in dips. Those at the Fermi level are averaged over about 0.1 eV, so beside a steep edge they take in its tail.", "The rest of the states lies in shells that aren't named, such as most elements' outer s, or in no orbital, as between the atoms. Most metals' empty p shells aren't projected on, so their neighbours' counts and shares take in part of that weight.", "The d shell of Pr is wide enough to take in part of the neighbours' states, so its weight in the filled states and at the Fermi level can be too high.", "The remaining notes are on the crystal's structure and ground state.", "Pr is calculated as trivalent, with its 4f electrons held in the core, so their moment and levels are left out. Its PAW file is pslibrary's, regenerated with an added f projector that was set by agreement with VASP."], "values": {"filled_shells": {"Pr 5d": {"electrons_per_atom": 2.6, "centre_eV": -3.44, "lower_mark_eV": null, "upper_mark_eV": -0.5}, "Ni 3d": {"electrons_per_atom": 8.9, "centre_eV": -2.33, "lower_mark_eV": -4.5, "upper_mark_eV": -0.8}, "P 3p": {"electrons_per_atom": 3.8, "centre_eV": -5.15, "lower_mark_eV": -7.1, "upper_mark_eV": -1.8}}, "states_at_the_fermi_level_per_eV_per_atom": 0.44, "mean_states_per_eV_per_atom_in_ranges_from_the_fermi_level": {"−1.5 to 0 eV": 0.85, "−0.3 to 0 eV": 0.72, "0 to 0.3 eV": 0.34, "0 to 1.5 eV": 0.4}, "shares_at_the_fermi_level_percent": {"Ni 3d": 65, "P 3p": 19, "Pr 5d": 9, "the rest": 7}, "states_at_the_fermi_level_per_eV_per_atom_of_its_element": {"Pr 5d": 0.4, "Ni 3d": 0.5, "P 3p": 0.25}}, "structure": {"cell": {"a": 9.053, "c": 3.747}, "sites": [["Pr", "1a", 0, 0, 0], ["Pr", "1d", "1/3", "2/3", 0.5], ["Ni", "3j", 0.0963, 0.3931, 0], ["Ni", "3j", 0.3958, 0.2103, 0], ["Ni", "3k", 0.0447, 0.759, 0.5], ["Ni", "3k", 0.552, 0.1268, 0.5], ["P", "1e", "2/3", "1/3", 0], ["P", "3j", 0.0693, 0.6323, 0], ["P", "3k", 0.2705, 0.0368, 0.5]], "relaxed_in": "r²SCAN", "starting_structure": "a calculated one from the Materials Project"}, "ground_state": {"method": "r²SCAN", "program": "our DFT code", "energy_above_hull_meV_per_atom": 37, "magnetic_order_without_4f_moments": "none"}, "notes_on_the_results": {"notes": ["Part of Pr 5d lies far down, among the s bands, which pull its lower mark down to −9.7 eV, so that isn't given as a value.", "Within 1.5 eV of the Fermi level the density of states, per eV and atom and averaged over about 0.1 eV, is highest (1.47) at the lower end of that range. Within 1.5 eV of the Fermi level it is lowest (0.31) at +0.15 eV."]}, "run_times": {"this_property": ["Our DFT code, r²SCAN single point with density of states (21 atoms, 250 k-points, 1,458-point k-mesh for the density of states): 2.0 min on 16 vCPUs (AMD EPYC)."]}}